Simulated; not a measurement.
{"formula": "Ba4RhSe", "space_group": "C2/m", "property": "one free layer's structure and bands, and the energy to peel it off the crystal", "method": {"name": "r²SCAN+rVV10", "program": "dft", "known_error": "Layers with moments or a Hubbard U are all but untested against measurement, and in our tests of r²SCAN+rVV10 on others its exfoliation energies lay within the wide scatter of measurements for three crystals and 35% under the one measurement for a fourth, and of gapless layers only graphene has been compared, whose work function it put 0.3 eV too low."}, "notes": ["The layer's values leave out spin–orbit coupling.", "The free layer keeps the order of spins that it has within the crystal, and no other was tried.", "r²SCAN can give a metal moments that the real one lacks, so the layer's may be false, and so may the bands that it has with them.", "The layer was relaxed with about 14 Å of vacuum between its images, keeping its symmetry, and wasn't tested for distortions or unstable vibrations. Its cell is converged to about 0.3% by its stress, with any steps made between relaxations in fixed cells.", "The space group and the ground state are the bulk crystal's, as are the sizes of the errors in the later notes, though their warnings about the method hold for the layer too.", "The remaining notes are on the crystal's structure and ground state.", "r²SCAN+rVV10 can give a metal moments that are too large, or that the real one lacks, and can choose the wrong order."], "caution": "Some of these results are doubtful; see the notes after them.", "structure": {"free_layer": {"layer_group_in_its_standard_setting": "p2/m11", "cell": {"a": 4.57, "b": 8.216, "gamma": 90.0}, "columns": ["element", "x", "y", "height_Å"], "atoms": [["Ba", 0.0, 0.301, -1.661], ["Ba", 0.5, 0.8407, -1.637], ["Ba", 0.5, 0.1593, 1.637], ["Ba", 0.0, 0.699, 1.661], ["Rh", 0.0, 0.0, 0.0], ["Se", 0.5, 0.5, 0.0]], "relaxed_in": "r²SCAN+rVV10"}, "bulk_crystal": {"cell": {"a": 15.111, "b": 4.572, "c": 8.109, "beta": 101.11}, "sites": [["Ba", "4i", 0.1131, 0, 0.3456], ["Ba", "4i", 0.3856, 0, 0.1188], ["Rh", "2a", 0, 0, 0], ["Se", "2d", 0, 0.5, 0.5]], "relaxed_in": "r²SCAN+rVV10", "starting_structure": "a calculated one from the Alexandria database"}}, "values": {"exfoliation_energy_meV_per_Å2": 38.0, "exfoliation_energy_meV_per_atom": 235, "exfoliation_energy_from_a_better_stacking_meV_per_Å2": 39.3, "layer_band_gap_eV": 0.0, "layer_states_at_fermi_level_per_eV_per_atom": 0.74, "layer_work_function_eV": 2.65, "layer_magnetic_order": "ferromagnetic", "layer_net_moment_μB_per_formula_unit": 1.7, "layer_thickness_between_outermost_nuclei_Å": 3.32, "layer_strain_when_freed_percent": {"least": 0.0, "greatest": 1.3}, "layer_spacing_in_the_crystal_Å": 7.41, "shortest_contact_between_layers_Å": 4.76}, "ground_state": {"method": "r²SCAN+rVV10", "program": "dft", "energy_above_hull_meV_per_atom": 81, "magnetic_order": "ferromagnetic", "kind_of_order_is_decided_in_this_method": false}, "notes_on_the_results": {"notes": ["Those differ slightly, which adds to the error of any difference between the runs, and can by itself fail a check.", "By an estimate from runs of rigid layers, the crystal would gain 1.3 meV/Å² by sliding its layers to another stacking.", "The shortest contact between the crystal's layers is Ba–Ba, which may be partly a chemical bond, unlike those in the van der Waals crystals of our tests.", "The remaining notes are on the crystal's structure and ground state.", "The magnetic order is undecided, since no order with opposed spins was tried."]}, "run_times": {"this_property": ["r²SCAN+rVV10 single point, 18 runs (6 atoms, 756 k-points, spin-polarised): 81 s to 3.6 min each on 16 vCPUs (AMD EPYC), summing to 37 min.", "r²SCAN+rVV10 single point, 3 runs (6 atoms, 84 k-points, spin-polarised, cell with vacuum): 2.8 to 7.0 min each on 16 vCPUs (AMD EPYC), summing to 13 min.", "r²SCAN+rVV10 relaxation in a fixed cell, 4 runs (6 atoms, 84 k-points, spin-polarised, cell with vacuum): from 4.3 min to 7.5 min (both of those: 4 steps) on 16 vCPUs (AMD EPYC), summing to 25 min.", "r²SCAN+rVV10 relaxation in a fixed cell, with its SCF unconverged, 2 runs (6 atoms, 84 k-points, spin-polarised, cell with vacuum): 3.3 to 3.6 min each on 16 vCPUs (AMD EPYC).", "r²SCAN+rVV10 single point with band energies, 2 runs (6 atoms, 84 k-points, bands at 131 k-points, spin-polarised, cell with vacuum): 2.8 to 6.9 min each on 16 vCPUs (AMD EPYC).", "Together these used 24 vCPU-hours."]}}